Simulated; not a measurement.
{"formula": "Sr3Au2Zn9", "space_group": "Immm", "property": "plasma frequency and Fermi velocity", "method": {"name": "r²SCAN", "program": "The DFT code and BoltzTraP2 26.3.1", "known_error": "In our tests on 28 metals, its plasma frequencies missed the measured ones by 13% in the median and were mostly too high, most of all in the magnets Fe and FeSn, at 1.7 and 2.6 times the measured."}, "notes": ["BoltzTraP2 interpolated the bands from 2349 irreducible k-points. The sums over the Fermi surface are at 300 K, without spin–orbit coupling. The plasma frequency is Drude's, unscreened. All electrons are taken to have one mean free path λ, which isn't calculated. Correlations that make electrons heavier are left out."], "values": {"plasma_frequency_eV": 4.21, "rms_fermi_velocity_1e5_m_per_s": 6.36, "resistivity_times_mean_free_path_1e-16_ohm_m2": 19.1, "lowest_plasma_frequency_eV": 3.87, "highest_plasma_frequency_eV": 4.82, "resistivity_times_mean_free_path_along_best_axis_1e-16_ohm_m2": 14.7, "resistivity_times_mean_free_path_along_worst_axis_1e-16_ohm_m2": 22.6}, "structure": {"cell": {"a": 4.466, "b": 9.333, "c": 13.444}, "sites": [["Sr", "2a", 0, 0, 0], ["Sr", "4i", 0, 0, 0.306], ["Au", "4h", 0, 0.2181, 0.5], ["Zn", "2d", 0.5, 0, 0.5], ["Zn", "8l", 0, 0.2862, 0.1253], ["Zn", "8l", 0, 0.3524, 0.3268]], "relaxed_in": "r²SCAN", "starting_structure": "a calculated one from the Alexandria database"}, "ground_state": {"method": "r²SCAN", "program": "dft", "energy_above_hull_meV_per_atom": 78, "magnetic_order": "none"}, "notes_on_the_results": {"notes": ["The plasma frequency is 4.82 eV along a, 3.89 along b and 3.87 along c, with a root mean square of 4.21. On their own k-mesh, these sums have 0.34 states per eV and atom at the Fermi level.", "The resistivity times λ is 14.7 × 10⁻¹⁶ Ω m² along a, 22.3 along c and 22.6 along b, with a harmonic mean of 19.1."]}, "run_times": {"this_property": ["r²SCAN single point with band energies, 10 runs (14 atoms, 189 k-points): from 27 s (bands at 320 k-points) to 2.7 min (bands at 1,175 k-points) on 16 vCPUs, summing to 10 min.", "BoltzTraP2, band interpolation and Boltzmann transport, 5 runs (14 atoms, 9 bands): from 4 s (54 irreducible k-points) to 40 s (2,349 irreducible k-points) on 4 vCPUs (AMD EPYC), summing to 67 s.", "Together these used 2.8 vCPU-hours."]}}